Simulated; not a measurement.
{"formula": "Gd3Al2", "space_group": "P4_2/mnm", "property": "relaxed structure and formation energy", "method": {"name": "r²SCAN", "program": "dft", "known_error": "On alloys and other crystals with few anions or none in our tests, it missed measured formation enthalpies by 0.05 eV per atom and volumes by 1.5% on average. Its competing phases and elements may have used one too. Put on one zero, their energies agreed within 0.13 meV per atom in nine of ten, but about one magnetic run in fifty ended in another state."}, "notes": ["A learned potential took the relaxation's first steps, and DFT finished it. No distortion of lower symmetry was looked for, except any that an order of spins or orbitals brings, so the crystal may be unstable against one.", "The hull is built from a list of measured and predicted phases of these elements, in the same method. Most of those were relaxed by a learned potential and then loosely by DFT, which in a few left the potential's cell as it was.", "The states at the Fermi level are averaged over about 0.1 eV.", "A label such as Gd1 counts that element's sites, in the structure's order.", "The formation energy is relative to ferromagnetic hcp Gd and fcc Al.", "r²SCAN can choose the wrong magnetic order in a metal."], "caution": "Some of these results are doubtful; see the notes after them.", "values": {"formation_energy_eV_per_atom": -0.413, "energy_above_hull_meV_per_atom": 0, "cohesive_energy_eV_per_atom": 4.26, "band_gap_eV": 0.0, "states_at_fermi_level_per_eV_per_atom": 0.52, "unenhanced_sommerfeld_coefficient_mJ_per_K2_per_mol_of_atoms": 1.23, "density_g_per_cm3": 6.58, "volume_Å3_per_atom": 26.53, "magnetic_order": "ferromagnetic", "kind_of_order_is_decided_in_this_method": true, "net_moment_μB_per_formula_unit": 24.76, "dimensions_of_bonding": 3, "is_polar": false, "nearest_neighbours_Å": {"Al–Al": 2.74, "Gd–Al": 3.12}, "neighbours": {"Gd1": "4 Al at 3.39 Å and 10 Gd (4 at 3.54, 4 at 3.71 and 2 at 3.79 Å)", "Gd2": "6 Al (2 at 3.12 and 4 at 3.26 Å) and 9 Gd at 3.53 to 3.86 Å", "Gd3": "6 Al (2 at 3.13 and 4 at 3.18 Å) and 8 Gd (4 at 3.54, 2 at 3.85 and 2 at 3.86 Å)", "Al": "2 Al at 2.74 and 2.84 Å (90° apart) and 8 Gd at 3.12 to 3.39 Å"}, "lowest_mixture_of_other_formulas": [{"formula": "Gd16Al13", "space_group": "P-62m", "share_of_atoms": 0.892, "formation_energy_eV_per_atom": -0.413, "structure_is_by_analogy": true}, {"formula": "Gd", "share_of_atoms": 0.108}], "energy_above_that_mixture_meV_per_atom": -45}, "measured": ["Measured on Gd3Al2 (phase not stated): density 6.549 g/cm³ (X-ray density).", "Measured on Gd3Al2 (phase not stated): saturation moment per atom 4.29 μB (polycrystal)."], "structure": {"cell": {"a": 8.37, "c": 7.574}, "sites": [["Gd", "4d", 0, 0.5, 0.25], ["Gd", "4f", 0.1493, 0.1493, 0], ["Gd", "4g", 0.2887, 0.7113, 0], ["Al", "8j", 0.3842, 0.3842, 0.1872]], "relaxed_in": "r²SCAN", "before_relaxation": {"source": "a calculated one from the Open Quantum Materials Database", "space_group": "P4_2/mnm", "cell": {"a": 8.327, "c": 7.631}, "sites": [["Gd", "4d", 0, 0.5, 0.25], ["Gd", "4f", 0.1497, 0.1497, 0], ["Gd", "4g", 0.2983, 0.7017, 0], ["Al", "8j", 0.3812, 0.3812, 0.1928]]}}, "notes_on_the_results": {"notes": ["Learned potentials relaxed some other structures of this formula and put them higher, and DFT didn't calculate them, so one may still be lower. The nearest is in space group P4/mbm, and is estimated to lie about 45 meV per atom higher.", "The relaxed crystal is itself among the listed phases, one built by analogy."]}, "run_times": {"relaxation_and_ground_state": ["r²SCAN single point (20 atoms, 3×3×3 k-mesh, spin-polarised): 26 s on 4 vCPUs (AMD EPYC).", "r²SCAN single point, 28 runs (spin-polarised): from 16 s (20 atoms, 96 k-points, light settings) to 4.9 min (40 atoms, 75 k-points, light settings) on 16 vCPUs (AMD EPYC), summing to 35 min.", "r²SCAN relaxation, 2 runs (spin-polarised): 41 s (20 atoms, 5×5×5 k-mesh, 6 steps) and 2.9 min (40 atoms, 48 k-points, 5 steps) on 16 vCPUs (AMD EPYC).", "r²SCAN single point with band energies (20 atoms, 180 k-points, bands at 54 k-points, spin-polarised): 67 s on 16 vCPUs (AMD EPYC).", "Together these used 11 vCPU-hours."]}}